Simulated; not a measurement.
{"material": "amorphous SiO₂/largely crystalline HfO₂ with an oxide layer of 50% Al and 50% Hg", "family": "dipole layers between amorphous silica and largely crystalline hafnia", "design": {"dopant": "Hg", "codopant": "Al", "share": 50}, "added_cations_1e14_per_cm2": {"Al": 3.63, "Hg": 3.63}, "method": "Learned potentials made this structure. NEP89 quenched the two films, and PET-MAD relaxed them, and then, with every mass set to 25 u, melted the middle of the stack at 5000 K, held it at 3200 K for 4.5 ps, cooled it to 1400 K in 9 ps and then to 100 K, and relaxed it. r²SCAN at 500 eV (PAW, Γ point, dipole correction) then relaxed it for up to 12 steps, towards 0.12 eV/Å. Atoms tagged 0 stayed where the potentials put them, and those tagged 2 moved as one body. The undoped stacks' and crystalline oxides' values were calculated beforehand in the DFT code, with the same PAW files. A threshold shift is the vacuum step of a blank, which is the same stack with a layer of HfO₂, less this stack's.", "check_against_measurements": "This method missed its check: for six elements, differences between mean shifts were 0.32 V off, where 0.25 was allowed and predicting no change gives 0.44. That supports a large change's direction, and not its size. The other quantities are unchecked. Measured with Al alone, in other stacks: +40 mV for each 10¹⁴/cm² (Suarez-Segovia et al., IEEE Electron Device Letters), and +0.12 V for 0.56 nm of its oxide (Zheng et al., IEEE Transactions on Electron Devices, 2022). No measured shift was compared for Hg.", "limits": "There is no silicon channel, gate metal or fixed charge, and the layer was put at the interface by hand. The potentials have no explicit long-range electrostatics. PET-MAD's energies favour large dipoles more than r²SCAN's do, so it probably exaggerates differences between layers. The slab's free faces can set its gap. The melt's height is fixed by an assumed volume for each oxide, which the added thickness mostly repeats.", "note": "This is one small glass. Its step scatters from glass to glass by 0.6 to 1.2 V, depending on the layer, so only the mean of many is a prediction. A state's shares are as the DFT code divides it among the atoms, and another division would give other shares.", "zero_of_the_shifts": "The blank only adds HfO₂ to HfO₂, which should shift nothing, yet its vacuum step lies 0.26 ± 0.05 V from that of the stack with no layer, for an unknown cause. So the zero of these shifts is unsure by about that much, and those from the blank were mostly more negative than the measured ones.", "threshold_shift_of_all_cells_V": {"mean": -0.323, "standard_error": 0.075, "cells": 103, "mean_from_the_stack_with_no_layer": -0.052}, "left_out_of_the_mean_because": "the gap was under 0.2 eV", "r2SCAN": {"vacuum_step_hafnia_less_silica_eV": -1.273, "slab_gap_eV": 0.068, "highest_filled_state_shares": {"O": 0.92, "Si": 0.0, "Hf": 0.05, "Al": 0.0, "Hg": 0.03}, "lowest_empty_state_shares": {"O": 0.93, "Si": 0.0, "Hf": 0.03, "Al": 0.0, "Hg": 0.04}, "threshold_shift_V": 0.274, "largest_force_left_eV_per_angstrom": 0.103, "dopants": {"Al": {"effective_coordination_number": 4.68, "oxygen_bond_angstrom": 1.837, "share_of_its_oxygens_on_Si": 0.11, "share_of_its_oxygens_on_Hf": 0.89}, "Hg": {"effective_coordination_number": 2.14, "oxygen_bond_angstrom": 2.122, "share_of_its_oxygens_on_Si": 0.0, "share_of_its_oxygens_on_Hf": 1.0}}, "Si_O_Si_bridges": 46, "oxygens_on_one_Si": 4, "O_O_bonds": 0}, "structure_from_the_learned_potentials": {"cell_angstrom": [10.5, 10.5, 29.0], "elements": "O O Si Si Si Si O Si O O O Si O O O O O O O O Si Si Si Si O O O O O O O Si O O O O O O Si O Si O O O Si Si Si Si O O Si Si Si O O O Si O O O O O O Si Si Si O O O O O O Hf O O O Hf O Hf O O Hf Hf O Hf O O O O Hf O Hf Hf O O O O O O O O O O O O O O O O Hf O O Hf Hf O Hf O O O O Hf Hf Hf O Hf Hf Hf Hf O O O O O O Hf O O O O Hf Hf O O Hf O O Al O O O Al Hg Al Hg O O O Hg O O Hg Al", "tags": "010000111110011101010010010000100010011011011011111011111011000100110000112111222221222122211122112221212111111212222112121212211211222112112121111111111111111111", "positions_angstrom": [[1.488, 1.186, 7.037], [3.706, 1.287, 10.259], [5.208, 3.607, 6.381], [2.001, 6.512, 8.602], [0.108, 1.765, 7.732], [2.524, 10.424, 6.811], [0.335, 3.839, 11.136], [8.017, 1.168, 11.937], [3.596, 3.134, 11.993], [3.248, 0.598, 13.031], [6.948, 2.38, 12.103], [10.142, 4.735, 8.032], [2.964, 9.984, 8.33], [9.554, 8.811, 10.507], [4.777, 9.536, 10.175], [8.052, 0.342, 13.303], [0.076, 7.246, 5.238], [9.278, 7.907, 12.918], [6.92, 10.474, 6.25], [5.771, 9.686, 12.797], [5.449, 0.636, 6.584], [6.545, 5.991, 6.523], [4.121, 4.618, 11.644], [3.738, 6.014, 6.246], [5.057, 3.62, 7.998], [6.696, 3.921, 10.019], [7.717, 6.801, 5.767], [5.443, 2.107, 5.904], [2.614, 6.814, 5.414], [1.752, 9.341, 5.879], [2.461, 7.139, 9.971], [5.653, 4.68, 9.061], [9.348, 0.839, 7.222], [1.266, 7.563, 7.606], [6.872, 8.307, 10.786], [9.539, 5.99, 7.211], [3.376, 6.123, 7.831], [4.2, 7.852, 11.906], [9.622, 4.877, 10.849], [9.103, 8.836, 6.352], [5.438, 8.836, 11.457], [0.18, 1.784, 9.334], [10.342, 3.314, 7.251], [9.461, 1.784, 11.7], [6.921, 3.916, 11.617], [9.23, 7.217, 6.167], [3.095, 1.585, 11.77], [6.804, 10.039, 14.036], [4.432, 5.034, 10.086], [9.172, 4.544, 9.315], [0.252, 2.24, 10.892], [4.172, 0.146, 9.209], [2.732, 7.206, 11.563], [8.355, 4.646, 11.864], [10.186, 6.353, 10.974], [1.368, 7.986, 12.031], [10.231, 7.825, 11.68], [7.96, 9.428, 8.447], [1.495, 1.538, 11.556], [7.67, 0.259, 10.65], [6.523, 4.466, 5.955], [3.907, 4.44, 5.818], [3.986, 0.092, 6.064], [8.033, 9.271, 10.087], [1.427, 7.761, 5.989], [8.323, 10.082, 7.02], [5.648, 4.681, 12.326], [2.995, 5.681, 12.147], [5.176, 6.732, 6.056], [1.083, 5.178, 8.642], [6.45, 5.825, 8.174], [5.37, 0.556, 8.203], [7.635, 1.785, 19.637], [5.627, 5.612, 20.052], [7.498, 4.268, 21.94], [4.074, 8.664, 18.157], [1.97, 10.425, 14.585], [9.309, 5.705, 20.123], [7.499, 8.049, 23.319], [0.503, 6.802, 21.738], [3.998, 4.274, 21.95], [5.749, 5.384, 22.223], [3.996, 8.052, 23.325], [9.187, 8.098, 19.702], [5.749, 0.14, 22.232], [0.498, 4.273, 21.949], [9.248, 1.503, 23.712], [5.879, 0.39, 20.135], [2.247, 1.508, 23.719], [3.998, 2.804, 23.343], [5.748, 1.505, 23.709], [0.531, 7.183, 19.659], [7.457, 6.936, 19.576], [2.216, 0.523, 20.176], [2.248, 9.2, 23.756], [2.248, 3.952, 23.762], [0.366, 9.377, 14.391], [9.509, 2.649, 19.599], [9.245, 3.948, 23.761], [0.501, 9.527, 21.939], [3.991, 1.554, 21.756], [7.458, 0.481, 17.95], [2.247, 6.757, 23.703], [0.825, 3.683, 17.244], [7.497, 1.55, 21.754], [2.103, 2.967, 19.654], [5.907, 2.932, 20.086], [7.268, 5.436, 18.202], [9.337, 1.811, 16.297], [3.98, 7.109, 19.576], [6.286, 0.604, 15.16], [3.986, 6.803, 21.739], [9.087, 9.576, 18.292], [0.5, 8.05, 23.324], [5.75, 9.196, 23.751], [2.248, 0.146, 22.237], [7.498, 9.523, 21.933], [2.314, 8.262, 19.914], [1.477, 1.58, 15.344], [3.997, 9.527, 21.939], [7.455, 1.859, 16.267], [0.498, 2.803, 23.344], [4.013, 2.054, 19.674], [9.25, 6.753, 23.691], [2.392, 9.881, 18.468], [9.248, 5.384, 22.223], [2.248, 5.39, 22.228], [5.751, 9.658, 18.575], [4.1, 0.68, 18.245], [5.751, 3.95, 23.762], [0.844, 6.32, 17.836], [7.355, 8.451, 18.097], [5.746, 6.756, 23.69], [0.5, 1.555, 21.757], [7.498, 2.801, 23.34], [2.181, 5.666, 20.098], [9.074, 0.244, 20.076], [9.247, 9.193, 23.749], [9.523, 9.093, 16.392], [0.789, 7.912, 16.359], [9.25, 0.14, 22.232], [5.757, 8.149, 19.962], [7.497, 6.796, 21.735], [2.314, 4.611, 18.367], [3.626, 6.072, 17.922], [4.216, 3.668, 18.363], [5.928, 4.241, 18.818], [0.771, 0.969, 18.167], [7.446, 8.743, 14.687], [6.956, 2.944, 17.873], [0.52, 2.0, 16.73], [8.781, 5.199, 15.162], [0.686, 1.794, 19.821], [5.716, 4.697, 15.194], [9.76, 6.893, 15.34], [2.075, 7.24, 15.03], [7.527, 3.598, 15.074], [3.701, 6.167, 15.305], [2.204, 9.565, 16.397], [0.582, 8.824, 18.314], [9.349, 4.427, 18.196], [9.21, 8.526, 14.587]]}, "structure_after_r2SCAN": {"cell_angstrom": [10.5, 10.5, 29.0], "elements": "O O Si Si Si Si O Si O O O Si O O O O O O O O Si Si Si Si O O O O O O O Si O O O O O O Si O Si O O O Si Si Si Si O O Si Si Si O O O Si O O O O O O Si Si Si O O O O O O Hf O O O Hf O Hf O O Hf Hf O Hf O O O O Hf O Hf Hf O O O O O O O O O O O O O O O O Hf O O Hf Hf O Hf O O O O Hf Hf Hf O Hf Hf Hf Hf O O O O O O Hf O O O O Hf Hf O O Hf O O Al O O O Al Hg Al Hg O O O Hg O O Hg Al", "tags": "010000111110011101010010010000100010011011011011111011111011000100110000112111222221222122211122112221212111111212222112121212211211222112112121111111111111111111", "positions_angstrom": [[1.488, 1.186, 7.037], [3.644, 1.381, 10.114], [5.208, 3.607, 6.381], [2.001, 6.512, 8.602], [0.108, 1.765, 7.732], [2.524, 10.424, 6.811], [0.342, 3.841, 11.139], [8.044, 1.17, 11.919], [3.606, 3.188, 11.915], [3.483, 0.614, 12.819], [6.979, 2.381, 12.114], [10.142, 4.735, 8.032], [2.964, 9.984, 8.33], [9.542, 8.825, 10.493], [4.776, 9.651, 10.285], [8.126, 0.339, 13.296], [0.076, 7.246, 5.238], [9.322, 7.863, 12.885], [6.92, 10.474, 6.25], [5.838, 9.629, 12.883], [5.449, 0.636, 6.584], [6.545, 5.991, 6.523], [4.148, 4.668, 11.616], [3.738, 6.014, 6.246], [5.057, 3.62, 7.998], [6.682, 3.884, 10.011], [7.717, 6.801, 5.767], [5.443, 2.107, 5.904], [2.614, 6.814, 5.414], [1.752, 9.341, 5.879], [2.474, 7.153, 9.967], [5.653, 4.68, 9.061], [9.348, 0.839, 7.222], [1.266, 7.563, 7.606], [6.859, 8.321, 10.781], [9.539, 5.99, 7.211], [3.376, 6.123, 7.831], [4.21, 7.878, 11.911], [9.632, 4.874, 10.824], [9.103, 8.836, 6.352], [5.457, 8.863, 11.498], [0.238, 1.781, 9.34], [10.342, 3.314, 7.251], [9.491, 1.766, 11.676], [6.936, 3.911, 11.598], [9.23, 7.217, 6.167], [3.146, 1.656, 11.639], [6.902, 10.029, 14.068], [4.452, 5.1, 10.076], [9.165, 4.532, 9.308], [0.287, 2.242, 10.891], [4.172, 0.146, 9.209], [2.746, 7.231, 11.555], [8.36, 4.666, 11.836], [10.211, 6.352, 10.928], [1.371, 8.025, 11.984], [10.246, 7.824, 11.613], [7.96, 9.428, 8.447], [1.522, 1.56, 11.633], [7.658, 0.259, 10.654], [6.523, 4.466, 5.955], [3.907, 4.44, 5.818], [3.986, 0.092, 6.064], [8.019, 9.279, 10.072], [1.427, 7.761, 5.989], [8.323, 10.082, 7.02], [5.67, 4.692, 12.301], [3.016, 5.713, 12.144], [5.176, 6.732, 6.056], [1.083, 5.178, 8.642], [6.45, 5.825, 8.174], [5.37, 0.556, 8.203], [7.9, 2.056, 19.331], [6.056, 5.916, 19.707], [7.941, 4.554, 21.624], [4.494, 8.916, 17.777], [2.143, 10.596, 14.28], [9.758, 6.001, 19.746], [7.942, 8.335, 23.003], [0.947, 7.088, 21.421], [4.442, 4.56, 21.633], [6.192, 5.67, 21.907], [4.44, 8.338, 23.008], [9.62, 8.421, 19.517], [6.192, 0.426, 21.915], [0.942, 4.559, 21.633], [9.692, 1.789, 23.396], [6.324, 0.668, 19.784], [2.691, 1.794, 23.403], [4.442, 3.09, 23.027], [6.192, 1.791, 23.393], [0.987, 7.475, 19.37], [7.868, 7.205, 19.269], [2.639, 0.794, 19.836], [2.692, 9.486, 23.44], [2.692, 4.238, 23.446], [0.494, 9.449, 14.193], [9.906, 2.81, 19.287], [9.688, 4.234, 23.445], [0.945, 9.813, 21.623], [4.434, 1.841, 21.44], [7.886, 0.715, 17.694], [2.69, 7.044, 23.386], [1.174, 3.913, 16.94], [7.94, 1.836, 21.438], [2.494, 3.236, 19.334], [6.294, 3.243, 19.806], [7.75, 5.639, 17.945], [9.659, 2.016, 16.038], [4.409, 7.384, 19.255], [6.467, 0.617, 15.208], [4.43, 7.089, 21.422], [9.514, 9.849, 18.033], [0.944, 8.336, 23.008], [6.194, 9.482, 23.435], [2.692, 0.432, 21.921], [7.942, 9.809, 21.617], [2.748, 8.561, 19.564], [1.72, 1.78, 14.992], [4.44, 9.813, 21.623], [7.771, 2.04, 15.985], [0.942, 3.089, 23.028], [4.396, 2.32, 19.369], [9.693, 7.039, 23.375], [2.816, 10.132, 18.111], [9.692, 5.67, 21.907], [2.691, 5.676, 21.912], [6.166, 9.91, 18.202], [4.503, 0.939, 17.944], [6.195, 4.236, 23.446], [1.278, 6.542, 17.555], [7.824, 8.685, 17.798], [6.19, 7.042, 23.374], [0.944, 1.841, 21.44], [7.942, 3.087, 23.024], [2.615, 5.953, 19.774], [9.632, 0.604, 19.726], [9.69, 9.479, 23.433], [9.842, 9.383, 16.093], [1.138, 8.051, 16.064], [9.693, 0.426, 21.916], [6.176, 8.452, 19.613], [7.94, 7.082, 21.419], [2.714, 4.871, 18.059], [4.04, 6.328, 17.614], [4.614, 3.934, 18.063], [6.327, 4.52, 18.502], [1.196, 1.212, 17.835], [7.574, 8.74, 14.709], [7.298, 3.16, 17.569], [0.841, 2.231, 16.422], [9.06, 5.326, 14.962], [1.15, 1.997, 19.518], [6.056, 4.96, 14.993], [9.97, 7.047, 15.324], [2.365, 7.449, 14.696], [7.814, 3.736, 14.773], [4.071, 6.475, 15.036], [2.515, 9.777, 16.048], [0.966, 9.055, 17.977], [9.809, 4.663, 17.907], [9.322, 8.576, 14.482]]}, "run_times": ["melt and quench of 2 cells with the learned potential PET-MAD, 64 runs (162 atoms): 2,296 to 6,358 s each on 4 vCPUs (AMD EPYC, Intel Xeon).", "r²SCAN relaxation, 126 runs (162 atoms): 115 to 1,462 s each on 16 vCPUs (AMD EPYC, Intel Xeon).", "HSE06 single point, 4 runs (162 atoms): 617 to 666 s each on 16 vCPUs (AMD EPYC)."]}